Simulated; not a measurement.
{"formula": "HoAl3(BO3)4", "space_group": "R32", "property": "point defect", "of": {"defect": "Ho vacancy"}, "method": {"name": "DD-RSH-CAM supercell at one k-point, with the atoms held where r²SCAN left them after a search in PBEsol, and corrected for its size", "program": "VASP 6.6.1, with our DFT code for the band gap and the permittivities, and pydefect 0.10.1 for the correction"}, "notes": ["Charges from +1 to −3 were calculated, in a supercell of 120 atoms whose images lie 11.0 Å apart. There, at one mean-value k-point, away from Γ, VASP relaxed 25 defect structures with PBEsol, and then, with r²SCAN, the best at each charge that the defect held. A relaxation stops, often at its first step in the second functional, once it is predicted to gain under 4 meV more in the first or 8 meV in the second, and that gain is counted. One that runs out of steps may have up to 50 meV left. The size correction (after Kumagai and Oba) uses a static permittivity of 9.7 to 11.0 by axis.", "VASP then ran DD-RSH-CAM on five of the defect's structures and on the perfect cell, with the atoms held. Those are the states that were stable in r²SCAN or might become so, and the hybrid hasn't tested any other charge. The valence-band top is the perfect cell's highest level, moved by r²SCAN's step from its k-point to the true top, and the gap of 9.7 eV is DD-RSH-CAM's by our DFT code. The 4f electrons of Ho are held in the core, so any band edge, level or trapping that they would bring is left out. DD-RSH-CAM's share of exact exchange falls from 100% at short range to 32% at long range, which is the inverse of the crystal's electronic permittivity, and is half way between at 0.3 Å.", "Each charge's spin was chosen at a k-point that splits degenerate levels, and in PBEsol unless another came close there, so a higher one may be the true one. Only the nearest neighbours are listed, so longer bonds may be left out.", "In our tests on nine oxides of Zn, Cd or main-group metals, DD-RSH-CAM's gap was always wider than the measured one, by 0.7 eV on average. So this gap may be too wide, and levels may lie nearer one edge or both than is given.", "The remaining notes are on the crystal's structure and ground state.", "Ho is calculated as trivalent, with its 4f electrons held in the core, so their moment and levels are left out. Its PAW file is pslibrary's, regenerated with an added f projector that was set by agreement with VASP.", "The gap in r²SCAN is usually too narrow, but the 4f levels that are left out, above all Pr's and Tb's, can really lie inside a wide gap, and make the real one narrower still."], "caution": "Some of these results are doubtful; see the notes after them.", "values": {"host_band_gap_eV": 9.74, "stable_charges": null, "transition_levels": [{"charges": "+1/-2", "above_valence_band_eV": null, "below_conduction_band_eV": null}, {"charges": "-2/-3", "above_valence_band_eV": 3.5, "below_conduction_band_eV": 6.23}]}, "structure": {"cell": {"a": 9.276, "c": 7.208}, "sites": [["Ho", "3a", 0, 0, 0], ["Al", "9d", 0.5556, 0, 0], ["B", "3b", 0, 0, 0.5], ["B", "9e", 0.4433, 0, 0.5], ["O", "9e", 0.5916, 0, 0.5], ["O", "9e", 0.8512, 0, 0.5], ["O", "18f", 0.033, 0.2164, 0.1872]], "relaxed_in": "r²SCAN", "starting_structure": "a measured one from the Crystallography Open Database"}, "ground_state": {"method": "r²SCAN", "program": "our DFT code", "energy_above_hull_meV_per_atom": 0, "magnetic_order_without_4f_moments": "none"}, "notes_on_the_results": {"notes": ["As the Fermi level rises through the gap, the defect's charge seems to go from +1 to −2, then −3. (+1/−2) isn't settled: at a charge of −1, a further hole may well be held like the one before it, but this method can't show by how much. Whatever that state's energy, the charges 0 and −2 cross 2.98 eV above the valence-band top and 6.76 eV below the conduction-band bottom. The charge of +1 may not be stable at all, since the state at a charge of −1 may lie lower. (−2/−3) lies 3.50 eV above the valence-band top and 6.23 eV below the conduction-band bottom.", "Counting from the valence-band top, the study from r²SCAN's energies, in HSE06's gap of 7.5 eV, has (+1/−2) unsettled at 1.41 eV; (−2/−3) at 2.78 eV. That puts (−2/−3) 4.74 eV below HSE06's conduction-band bottom. That study's energy at a charge of −2 isn't plain r²SCAN's, whose self-interaction tends to spread a carrier. The trapped hole's energy is taken from its orbital, as calculated in the same structure without that carrier. Not all of that study's levels are settled.", "At a charge of −3, its 6 nearest O (at first 2.31 Å away) move about 0.15 Å outwards. At a charge of −2, with one unpaired electron and 80% of the atoms' spin on one O, its 6 nearest O (at first 2.31 Å away) move about 0.15 Å outwards. At a charge of +1, with two unpaired electrons and 95% of the atoms' spin on three O, one O atom nearby moves 2.2 Å, into the empty site, and then has 1 O at 1.29 Å.", "At a charge of +1, DD-RSH-CAM leaves a force of 2.4 eV/Å, net of any in the perfect cell, on an atom, so that state might gain up to some tenths of an eV by relaxing. With self-interaction taken out, the study in r²SCAN traps a hole 2.78 eV from the valence-band top, at a charge of −2. Methods can differ by half an eV or more on such a carrier, even on one structure.", "At a charge of +1 at least one starting structure didn't settle, or rearranged the whole cell, and is left out. At a charge of −1 or above, the vacancy's holes can bond the anions around it in many ways. So further starting structures brought those anions together, or moved one towards the empty site. The most promising new structures, if any, were also relaxed in r²SCAN, and count where it finds them clearly lower. A still lower one isn't ruled out.", "These further numbers aren't settled. By DD-RSH-CAM's own states, at +1, 0, −2 and −3, (+1/−2) lies 2.98 eV above the valence-band top."], "on_the_method": {"known_error": "This sort of defect wasn't checked systematically, but donors' levels deeper than 0.1 eV were 0.4 eV from measured ones on average, and anion vacancies' 0.2 eV."}}, "run_times": {"this_property": ["Our DFT code, r²SCAN DFPT permittivity and Born charges with their ground state (20 atoms, 4×4×4 k-mesh): 79 s on 16 vCPUs (Intel Xeon).", "Our DFT code, RPA@r²SCAN dielectric matrix at one q-point with its ground state (20 atoms, 4 k-points, 747 empty bands, 150 eV screening cutoff): 30 s on 16 vCPUs (Intel Xeon).", "Our DFT code, DD-RSH-CAM single point (20 atoms, 28 k-points): 35 s on 16 vCPUs (Intel Xeon).", "Our DFT code, DD-RSH-CAM's screened stand-in single point with band energies (20 atoms, 28 k-points, bands at 4 k-points): 86 s on 16 vCPUs (Intel Xeon).", "Our DFT code, r²SCAN single point (20 atoms, 4×4×4 k-mesh): 17 s on 4 vCPUs (Intel Xeon).", "Our DFT code, HSE06 single point with band energies (20 atoms, 28 k-points, bands at 4 k-points): 47 s on 16 vCPUs (Intel Xeon).", "Our DFT code, r²SCAN single point with band energies (20 atoms, 100 k-points, bands at 4 k-points): 16 s on 4 vCPUs (Intel Xeon).", "Our DFT code, r²SCAN DFPT Γ-point phonons, permittivity and Born charges with their ground state (20 atoms, 4×4×4 k-mesh): 4.5 min on 16 vCPUs (AMD EPYC).", "pydefect, finite-size charge corrections, 38 runs: 2 to 8 s each on 4 vCPUs, summing to 1.8 min.", "Its runs, timed or not, include those on the perfect crystal, and the semilocal search for the defect's structures."]}}